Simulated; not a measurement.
{"formula": "Ca3Pd7Ga2", "space_group": "R-3m", "property": "Bader charges", "method": {"name": "r²SCAN, with Bader's analysis of the density", "program": "our DFT code", "known_error": "In our tests on over 100 crystals, our DFT code's and VASP's mean charges of an element differed by 0.01 e in the median, and by about 0.3 e at most, in perchlorates, where our DFT code's match a calculation with all the electrons."}, "notes": ["A Bader charge is not an oxidation state: in a salt it's usually smaller, and in an alloy it also counts how the atoms share the space.", "Our own script averages the atoms' charges, and gives any maximum of the density on a bond between two like atoms of a non-metal or metalloid to those atoms.", "Electrons between the atoms, as in an electride, count as an atom's unless the density has a maximum there."], "structure": {"cell": {"a": 5.551, "c": 24.83}, "sites": [["Ca", "3a", 0, 0, 0], ["Ca", "6c", 0, 0, 0.1407], ["Pd", "3b", 0, 0, 0.5], ["Pd", "18h", 0.1663, 0.8337, 0.2555], ["Ga", "6c", 0, 0, 0.3332]], "relaxed_in": "r²SCAN", "starting_structure": "a calculated one from the Alexandria database"}, "values": {"mean_charges_e": {"Ca": 1.4, "Pd": -0.72, "Ga": 0.41}, "mean_basin_volumes_Å3": {"Ca": 14.1, "Pd": 21.6, "Ga": 13.8}}, "ground_state": {"method": "r²SCAN", "program": "our DFT code", "energy_above_hull_meV_per_atom": 6, "magnetic_order": "none"}, "run_times": {"this_property": ["Our DFT code, r²SCAN single point with Bader charges (12 atoms, 450 k-points): 34 s on 4 vCPUs (AMD EPYC)."]}}